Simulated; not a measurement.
{"formula": "La8NiAu2", "space_group": "C2/m", "property": "optical response and colour of a metal", "method": {"name": "r²SCAN", "program": "dft", "known_error": "In our tests on 21 metals, its reflectance near 633 nm missed the measured one by 4 percentage points in the median, but by 19 to 28 in copper, TiN and AuAl₂, and in an earlier test by 38 in VN."}, "notes": ["The spectrum is that of independent particles, without local fields or spin–orbit coupling. The free electrons' damping isn't calculated, but taken as 0.1 eV. The transitions between bands are smeared by 0.1 eV, and their lifetimes, which would smooth peaks and dips, are left out.", "A reflectance is a flat surface's at normal incidence, and the colour is that of its mirror reflection in daylight. They and ε are means over polarisations. The film is free-standing and has that mean ε, and the sunlight is AM1.5G. The sphere is far smaller than the wavelength, and a value for a range is a mean over photon energy.", "r²SCAN misplaces the f levels of La, so the transitions from or to them are unreliable.", "The lowest plasmon is taken as the first energy at which ε₁ rises through zero with an ε₂ under 2, or under 5 if that zero is sharp. The strongest peak of energy loss can lie far higher. Over 8 eV ε₁ often grazes zero, so the plasmon can be many eV wide, and another zero could have counted. Its energy hasn't been tested against measurement."], "values": {"unscreened_plasma_energy_of_free_electrons_eV": 2.39, "least_unscreened_plasma_energy_over_polarisations_eV": 2.12, "polarisation_of_plasmon_and_onset": "in the direction in which the crystal conducts best", "lowest_plasmon_eV": 10.92, "interband_onset_eV": null, "reflectance_percent": {"450 nm": 62, "550 nm": 66, "633 nm": 66, "650 nm": 66}, "permittivity_at_633_nm": {"ε1": -11, "ε2": 23}, "interband_ε2": {"0.5 eV": 101, "0.75 eV": 66, "1 eV": 49, "1.25 eV": 40, "1.5 eV": 34, "2 eV": 22, "3 eV": 10, "5 eV": 5.2}, "plasmonic_quality_−ε1/ε2_at_633_nm": 0.45, "colour_CIELAB": {"L*": 85, "a*": -2, "b*": 4, "C*": 4}, "sunlight_absorbed_by_an_opaque_piece_percent": 34, "daylight_through_a_10_nm_film_percent": 21, "width_of_hyperbolic_range_eV": 0.0, "absorption_of_a_small_sphere_in_water_um2_per_um3": {"400 to 700 nm": 17, "700 to 1350 nm": 3.8}, "mean_interband_ε2_from_800_to_2500_nm": 54}, "structure": {"cell": {"a": 19.203, "b": 5.19, "c": 7.025, "beta": 109.38}, "sites": [["La", "4i", 0.0877, 0, 0.4571], ["La", "4i", 0.1676, 0, 0.0076], ["La", "4i", 0.297, 0, 0.6609], ["La", "4i", 0.4791, 0, 0.1972], ["Ni", "2a", 0, 0, 0], ["Au", "4i", 0.3298, 0, 0.2612]], "relaxed_in": "r²SCAN", "starting_structure": "a calculated one from the Alexandria database"}, "ground_state": {"method": "r²SCAN", "program": "dft", "energy_above_hull_meV_per_atom": 34, "magnetic_order": "none"}, "notes_on_the_results": {"notes": ["The free electrons' plasma energy is 2.39 eV (2.5 at 10° from c, 2.5 along b and 2.1 at 30° from a). The plasmon is given for light polarised in the direction in which the crystal conducts best. With the transitions between bands, the lowest plasmon lies at 10.92 eV, where that polarisation's ε₁ rises through zero and ε₂, with the free electrons' part, is 0.77.", "For light polarised in the direction in which the crystal conducts best, the ε₂ of the transitions between bands is already over 1 at 0.3 eV, the lowest energy that is looked at, so no onset is given. A clear window, in which it stays under 1 just above the plasmon, is looked for only where the plasmon lies under 5 eV.", "At 633 nm, depending on the polarisation, the reflectance runs from 65 to 67%, a contrast of 3 points by the unrounded values.", "The absorption of a small sphere of it in water has no strong, clear peak between 0.5 and 5 eV, but rises to 94 μm² per μm³ by 5 eV. The sphere's plasmon needs ε₁ near −3.5 and a small ε₂.", "From 0.3 eV, the lowest energy that is looked at, to 0.58 eV, ε₁ is negative for one polarisation and positive for another. But to count as hyperbolic it has to be larger in size than ε₂ in both, and no such range is 0.05 eV wide. Within that stretch it comes nearest at 0.37 eV, where ε is −22 + 131i at 4° from c and 23 + 139i nearly perpendicular to the bc plane."]}, "run_times": {"this_property": ["r²SCAN single point with independent-particle optics (11 atoms, 200 k-points, 100-point k-mesh for the optics, 264 bands, k·p interpolation between the k-points): 81 s on 16 vCPUs (AMD EPYC)."]}}